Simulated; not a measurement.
{"formula": "C8H12Ag2FeN4O2S2", "space_group": "P2_1/c", "property": "orbital make-up of the electronic states", "method": {"name": "r²SCAN+rVV10, with Löwdin's projections of the states", "program": "our DFT code", "known_error": "In our tests on 61 crystals, our DFT code and VASP agreed within 0.05 eV on a centre and 1 point on a share nine times in ten, but another choice of orbitals often changes a share by 10 to 60% of itself, and typically moves a centre by 0.1 eV, or by 0.3 for an early metal's d and 0.7 for a metal's p."}, "notes": ["Our DFT code projects the states on free atoms' orbitals, made orthogonal by Löwdin's method, and our own script averages over energy, so counts and shares are approximate.", "A shell's centre is the mean energy of the middle 80% of its filled states, over all its element's atoms, and its marks are the means around their 10% and 90% points. Its count includes its share of the bonds, so a formally empty shell has one too.", "Energies are from the valence-band top, and states are counted down to −12 eV. A shell may have gaps between its marks, so its centre is a mean and needn't be a level. Weight in a distant band can pull a mark far out, and the centre too.", "The shares of the highest filled and the lowest empty state are means over any states that are degenerate with them. Those within 0.3 eV can differ, since a flatter band nearby can outweigh that state.", "The rest of the states lies in shells that aren't named, such as most elements' outer s, or in no orbital, as between the atoms. Most metals' empty p shells aren't projected on, so their neighbours' counts and shares take in part of that weight.", "The remaining notes are on the crystal's structure and ground state.", "r²SCAN+rVV10 puts Cu's and Ag's filled d levels too high, so such a compound's gap is typically 0.6 to 1.1 eV too narrow, and can close."], "caution": "Some of these results are doubtful; see the notes after them.", "values": {"filled_shells": {"Ag 4d": {"electrons_per_atom": 9.7, "centre_eV": -4.09, "lower_mark_eV": -6.1, "upper_mark_eV": -2.9}, "Fe 3d": {"electrons_per_atom": 6.5, "centre_eV": -1.04, "lower_mark_eV": -6.2, "upper_mark_eV": 0.0}, "C 2p": {"electrons_per_atom": 3.0, "centre_eV": -5.61, "lower_mark_eV": -8.0, "upper_mark_eV": -2.9}, "O 2p": {"electrons_per_atom": 4.8, "centre_eV": -4.69, "lower_mark_eV": -8.3, "upper_mark_eV": -2.0}, "N 2p": {"electrons_per_atom": 3.7, "centre_eV": -5.14, "lower_mark_eV": -8.4, "upper_mark_eV": -3.3}, "H 1s": {"electrons_per_atom": 0.6, "centre_eV": -6.59, "lower_mark_eV": -10.0, "upper_mark_eV": -4.6}, "S 3p": {"electrons_per_atom": 2.7, "centre_eV": -5.86, "lower_mark_eV": -7.9, "upper_mark_eV": -2.0}}, "shares_within_0.3_eV_of_the_valence_band_top_percent": {"Fe 3d": 81, "C 2p": 10, "O 2p": 5, "S 3p": 1, "Ag 4d": 1, "N 2p": 1, "the rest": 1}, "shares_within_0.3_eV_of_the_conduction_band_bottom_percent": {"C 2p": 31, "N 2p": 21, "H 1s": 4, "S 3p": 3, "Fe 3d": 3, "O 2p": 2, "the rest": 35}, "shares_of_the_highest_filled_state_percent": {"Fe 3d": 79, "C 2p": 8, "O 2p": 8, "S 3p": 1, "Ag 4d": 1, "N 2p": 1, "the rest": 2}, "shares_of_the_lowest_empty_state_percent": {"C 2p": 35, "N 2p": 21, "H 1s": 4, "S 3p": 3, "O 2p": 2, "the rest": 34}}, "structure": {"cell": {"a": 8.083, "b": 13.814, "c": 7.215, "beta": 117.41}, "sites": [["Ag", "4e", 0.4624, 0.228, 0.8435], ["Fe", "2a", 0, 0, 0], ["C", "4e", 0.0739, 0.6681, 0.0693], ["C", "4e", 0.2717, 0.1639, 0.2265], ["C", "4e", 0.3198, 0.5222, 0.1221], ["C", "4e", 0.3348, 0.6259, 0.5719], ["O", "4e", 0.0124, 0.5495, 0.7673], ["N", "4e", 0.1657, 0.102, 0.1438], ["N", "4e", 0.2078, 0.5762, 0.5364], ["H", "4e", 0.0266, 0.2194, 0.5386], ["H", "4e", 0.0092, 0.6148, 0.1265], ["H", "4e", 0.1835, 0.7073, 0.1987], ["H", "4e", 0.2346, 0.0168, 0.6786], ["H", "4e", 0.3758, 0.0259, 0.5452], ["H", "4e", 0.4331, 0.5608, 0.249], ["S", "4e", 0.1767, 0.6085, 0.9296]], "relaxed_in": "r²SCAN+rVV10", "starting_structure": "a measured one from the Crystallography Open Database"}, "ground_state": {"method": "r²SCAN+rVV10", "program": "our DFT code", "energy_above_hull_meV_per_atom": 355, "magnetic_order": "none"}, "notes_on_the_results": {"notes": ["What a shell has below the lowest energy that is counted, as in the 2s bands of N, O and F, is left out, so its count can be short. That limit may run through a band here, so the marks and centres of H 1s may depend on it.", "The remaining notes are on the crystal's structure and ground state.", "Its volume ends 13% smaller than in the measured structure from which it began. The calculation leaves out thermal and zero-point expansion.", "An atom of Fe has a shortest bond of 1.89 Å, against 2.10 in the starting structure. So it may have ended in a lower spin state than the real crystal's, and then the structure, moments and gap aren't the real one's."]}, "run_times": {"this_property": ["Our DFT code, r²SCAN+rVV10 single point with density of states (62 atoms, 48 k-points, 288-point k-mesh for the density of states): 2.2 min on 16 vCPUs (AMD EPYC)."]}}